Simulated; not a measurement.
{"formula": "Mg3HfTi2N6", "space_group": "C2/m", "property": "phonon spectrum", "method": {"name": "harmonic phonons by finite displacements in r²SCAN", "program": "Our DFT code for the forces and phonopy 4.13 for the interpolation, with our own scripts for the force constants and sums", "known_error": "In our tests of r²SCAN, 11 of 136 crystals with a measured structure had an imaginary mode, and in 7 crystals whose lowest mode was at 20i to 73i cm⁻¹, VASP's lay within 9 cm⁻¹ of it."}, "notes": ["The LO–TO splitting is from Born charges and ε∞ found by perturbation theory in our DFT code with r²SCAN.", "The zone's boundary is listed only where a wave doubles the cell.", "A negative frequency is an imaginary one.", "Wavevectors q are in the reciprocal axes of the conventional cell. After ≡ comes the shortest equivalent one.", "The values leave out spin–orbit coupling."], "caution": "Some of these results are doubtful; see the notes after them.", "structure": {"cell": {"a": 5.317, "b": 9.214, "c": 5.332, "beta": 109.37}, "sites": [["Mg", "2a", 0, 0, 0], ["Mg", "4g", 0, 0.3308, 0], ["Hf", "2d", 0, 0.5, 0.5], ["Ti", "4h", 0, 0.1667, 0.5], ["N", "4i", 0.2351, 0, 0.7334], ["N", "8j", 0.2484, 0.3287, 0.7314]], "relaxed_in": "r²SCAN", "starting_structure": "a calculated one from the Alexandria database"}, "values": {"has_imaginary_modes": true, "most_imaginary_frequency_cm-1": -107, "most_imaginary_at": "q = (2/3, 0, −1/2)", "highest_frequency_cm-1": 729, "optical_frequencies_at_gamma_cm-1": [30, 38, 66, 142, 240, 242, 283, 290, 298, 307, 323, 334, 336, 340, 356, 378, 382, 446, 453, 458, 473, 476, 488, 520, 537, 543, 563, 577, 578, 590, 634, 642, 707], "frequencies_at_zone_boundary_cm-1": {"q = (0, 0, 1/2)": [37, 40, 66, 125, 202, 206, 208, 208, 242, 262, 277, 285, 291, 324, 336, 336, 350, 376, 384, 395, 450, 454, 457, 461, 491, 519, 520, 538, 560, 576, 584, 589, 633, 650, 682, 724], "q = (1, 0, 0) ≡ (0, 1, 0)": [52, 69, 95, 100, 142, 200, 231, 232, 261, 262, 280, 295, 316, 330, 340, 351, 362, 367, 376, 391, 425, 442, 446, 460, 460, 472, 491, 533, 543, 587, 610, 613, 619, 674, 675, 728], "q = (1/2, 1/2, 1/2)": [56, 84, 98, 111, 146, 200, 208, 248, 257, 270, 281, 281, 321, 334, 340, 360, 362, 377, 388, 389, 421, 437, 442, 447, 459, 469, 494, 496, 533, 555, 598, 630, 652, 659, 671, 721], "q = (1, 0, 1/2) ≡ (0, 1, 1/2)": [62, 86, 113, 123, 164, 192, 211, 242, 250, 266, 286, 323, 330, 336, 358, 360, 381, 382, 391, 395, 399, 414, 430, 440, 445, 491, 504, 512, 528, 573, 587, 633, 645, 655, 669, 715], "q = (1/2, 1/2, 0)": [68, 74, 102, 126, 146, 202, 219, 235, 262, 267, 290, 312, 329, 332, 349, 363, 367, 374, 378, 391, 396, 410, 438, 461, 475, 486, 507, 542, 549, 578, 591, 620, 631, 669, 670, 721]}, "dispersion_cm-1": {"(ζ, 0, 0)": {"ζ = 0": [0, 0, 0, 38, 66, 142, 197, 242, 261, 283, 290, 307, 323, 325, 336, 340, 354, 378, 382, 446, 452, 458, 473, 475, 488, 520, 530, 537, 563, 567, 578, 590, 634, 642, 696, 707], "ζ = 1/6*": [-10, 55, 63, 93, 119, 144, 205, 227, 244, 275, 289, 314, 317, 322, 340, 347, 356, 375, 383, 444, 448, 455, 461, 479, 487, 502, 523, 536, 551, 573, 581, 595, 643, 646, 694, 711], "ζ = 1/2*": [58, 96, 105, 125, 155, 160, 225, 252, 255, 268, 302, 305, 326, 338, 345, 357, 363, 371, 371, 399, 404, 430, 436, 457, 463, 479, 500, 539, 566, 566, 602, 617, 631, 664, 678, 721], "ζ = 1": [52, 69, 95, 100, 142, 200, 231, 232, 261, 262, 280, 295, 316, 330, 340, 351, 362, 367, 376, 391, 425, 442, 446, 460, 460, 472, 491, 533, 543, 587, 610, 613, 619, 674, 675, 728]}, "(0, ζ, 0)": {"ζ = 0": [0, 0, 0, 30, 66, 142, 199, 240, 271, 283, 290, 298, 323, 334, 334, 336, 356, 378, 382, 446, 453, 458, 473, 476, 488, 520, 537, 543, 563, 569, 577, 578, 633, 642, 697, 707], "ζ = 5/12*": [-20, 68, 73, 120, 127, 146, 203, 233, 237, 280, 299, 302, 306, 311, 329, 339, 354, 385, 407, 430, 442, 448, 471, 476, 480, 502, 508, 549, 553, 564, 570, 594, 648, 651, 690, 717], "ζ = 1/2*": [-15, 76, 84, 129, 135, 161, 198, 229, 238, 279, 293, 297, 305, 315, 331, 341, 356, 382, 408, 422, 438, 450, 467, 475, 477, 490, 502, 548, 551, 566, 573, 598, 647, 655, 688, 720], "ζ = 1": [52, 69, 95, 100, 142, 200, 231, 232, 261, 262, 280, 295, 316, 330, 340, 351, 362, 367, 376, 391, 425, 442, 446, 460, 460, 472, 491, 533, 543, 587, 610, 613, 619, 674, 675, 728]}, "(0, 0, ζ)": {"ζ = 0": [0, 0, 0, 31, 38, 66, 143, 240, 242, 283, 290, 298, 307, 323, 336, 340, 352, 378, 382, 446, 450, 458, 468, 473, 488, 519, 520, 537, 563, 576, 578, 590, 634, 642, 695, 707], "ζ = 1/4*": [28, 31, 66, 113, 120, 121, 175, 237, 239, 282, 283, 287, 297, 330, 330, 340, 346, 378, 385, 435, 452, 454, 459, 461, 501, 508, 522, 534, 566, 568, 584, 589, 635, 646, 688, 717], "ζ = 1/2": [37, 40, 66, 125, 202, 206, 208, 208, 242, 262, 277, 285, 291, 324, 336, 336, 350, 376, 384, 395, 450, 454, 457, 461, 491, 519, 520, 538, 560, 576, 584, 589, 633, 650, 682, 724]}}, "density_of_states": {"bin_width_cm-1": 40, "percent_of_modes": [1, 2, 6, 4, 3, 5, 7, 7, 10, 8, 7, 10, 6, 5, 5, 3, 6, 3, 1], "percent_imaginary": 0.2}, "mean_frequency_cm-1": null, "zero_point_energy_meV_per_atom": null, "vibrational_entropy_J_per_K_mol_atoms": null, "isochoric_heat_capacity_J_per_K_mol_atoms": null}, "ground_state": {"method": "r²SCAN", "program": "our DFT code", "energy_above_hull_meV_per_atom": 21, "magnetic_order": "none"}, "notes_on_the_results": {"notes": ["The force constants are from frozen waves at 6 distinct wavevectors, on a superlattice that is at least 10 Å across. One more wave was calculated, where the interpolation was imaginary.", "There are imaginary modes at 1 of the 7 wavevectors that were calculated. The lowest calculated mode is 107i cm⁻¹ at q = (2/3, 0, −1/2). It has 82% of its kinetic energy on Ti and 15% on N. Ti moves furthest. So the crystal would distort at 0 K, unless zero-point motion prevents it. Heat can make such a structure stable, which harmonic phonons can't show.", "The optical frequencies at Γ are without the shift of the longitudinal modes, which takes none above the highest.", "The sums over the modes don't count as values, since they need every mode to be real. With every imaginary mode, which is 0.2% of all, taken as a real one of the same size, the sums over the zone give a mean frequency of 385 cm⁻¹, a zero-point energy of 71.6 meV per atom, and at 298 K an entropy of 17.2 and a heat capacity of 18.4 J/(K·mol of atoms). The lowest gap in the spectrum runs from 697 to 707 cm⁻¹.", "The dispersion's lines are in the reciprocal axes of the conventional cell, and run from Γ up to the wave that doubles the primitive cell. A point with * is interpolated, which is least sure for the lowest branches, and can make a real mode imaginary. At ζ = 0 the longitudinal modes have their shift for that direction. Here the interpolation may well make the lowest modes too soft.", "The remaining notes are on the crystal's structure and ground state.", "At its size, the gap in r²SCAN is typically 20 to 40% too narrow, by our tests, and can be under half the real one."]}, "run_times": {"this_property": ["Our DFT code, r²SCAN single point, 110 runs: from 19 s (12 atoms, 504 k-points) to 3.8 min (72 atoms, 72 k-points) on 16 vCPUs (AMD EPYC), summing to 82 min.", "Our DFT code, r²SCAN DFPT permittivity and Born charges with their ground state (12 atoms, 5×5×5 k-mesh, further k-points of its own for the field's response): 21 s on 16 vCPUs (AMD EPYC).", "phonopy, phonon spectrum and thermal properties from given force constants (12 atoms): 7 s on 4 vCPUs (AMD EPYC).", "phonopy, phonon density of states from given force constants (12 atoms): 3 s on 4 vCPUs (AMD EPYC).", "phonopy, phonon dispersion from given force constants (12 atoms): 2 s on 4 vCPUs (AMD EPYC).", "Together these used 22 vCPU-hours."]}}